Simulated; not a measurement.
{"what": "Modifying a surface, as before an etch: added H, on bare Ag(100)", "coverage": "4 H atoms in the cell, which is 3.0 per nm², or 1/4 for each (1×1) cell of the unreconstructed face", "series": "The coverage changes, through 1, 4, 8, 12, 16, 24 and 32 in the cell.", "method": "Plane-wave PAW DFT in our DFT code, with a smooth cutoff centred on 570 eV, a Γ-centred 3×3 mesh, a dipole correction, and Gaussian smearing of 0.2 eV, extrapolated to zero. Slabs and gases were relaxed in r²SCAN+rVV10. RPBE and rev-vdW-DF2 are single points on the r²SCAN+rVV10 structures and lattice, and of those only rev-vdW-DF2 has dispersion. The cell keeps the untreated lattice, so a modified layer can be strained. Energies have no zero-point, thermal or spin–orbit terms, and none is a barrier. Each slab's energy had a search for lower electronic states, spin-polarised ones included. Each gas is the lowest of a few shapes, in each functional's own lowest spin, which needn't be the measured ground state.", "starting_surface": "Ag₈₀, over 132.9 Å². The slab was cut from the bulk crystal, with 5 atomic layers. The lowest 2 are held at the bulk's places.", "search": "Basin hopping with short anneals, on the learned potentials PET-MAD-XS and PET-MAD-S (1.6), which have no spin, tried 9,770 structures, with the added atoms on the surface, in its bonds and beneath it. The lowest structures with other added elements were also tried here, first on a learned potential. The surface's own atoms could move, but none was added or lost. A structure didn't count if a molecule had come off (but for a hydride that hydrogen bonds hold), if two like added atoms had bonded, if one lay among the held atoms, or if it stood over 6 Å above the starting top. DFT calculated 16 of them and relaxed 11, with PET-MAD-S choosing the optimiser's steps. DFT ranked them without spin, apart from the few that had a search for lower states. The lowest in this cell needn't be the real surface's form, nor one that it can reach.", "known_errors": "This kind's check against measurements passed for structures, and missed for energies and levels. In r²SCAN+rVV10, 25 bond lengths of adatoms on metals, Si and Ge were off by a mean 1.3% (0.03 Å), and the commonest site was right in all 30 layers, though for I on Ni(100) the lowest structure was a rebuilt one, and not the measured overlayer. It overbound H, O, Cl and I on metals by a mean 12% of the bond to the free atom (0.41 eV in 14 cases, against a mark of 8%), and by 28% in the four with a halogen. On those 14, rev-vdW-DF2 erred by 12% and RPBE by 5%. They take the lowest calculated coverage, which can be below the measured one. In r²SCAN+rVV10, eight changes of a work function, ionisation energy or electron affinity were off by a mean 38% (0.51 eV, against a mark of 25%), and 11 of 12 measured signs were right. The largest error was 87% (2.6 eV), for O on diamond, where the search found a rebuilt layer that the real surface needn't have. Against nine measured enthalpies of reactions among main-group gases, the bare electronic energies were off by a mean 2% (0.16 eV) in r²SCAN+rVV10, 8% in RPBE, 5% in rev-vdW-DF2 and 2% in HSE06. Against four of tungsten's fluorides, which also lack spin–orbit coupling, r²SCAN+rVV10 overbound by a mean 7% (0.9 eV). Removal energies haven't been checked against measurements, and aren't etch rates. They can jump by several eV between coverages, with how well the hole heals. Of about 1,600 whose remaining atoms another calculation also reached, a fifth were over 10% lower with the rest in its lowest known form. RPBE's removal energies can be far below the others'. In one test each on Si, TiN and HfO₂, relaxing the slabs in RPBE at its own volume raised them by 1, 5 and 19% (up to 0.65 eV), which closed under a fifth of that difference. A second search, twice as hard and from another seed, ended over 0.05 eV a cell above or below the first in 3 of 78 plain overlayers, and in 33 of 76 rebuilt layers. Those 33 differed by a median 3% of the mean reaction energy (0.04 eV), and four by over 10%. On the same structures and one k-point, VASP differed from our DFT code by a mean 0.7% in both 173 reaction energies (0.01 eV) and 100 removal energies (0.03 eV).", "lowest_structure_in_r²SCAN+rVV10": "The added atoms lie on the surface, and break none of its back bonds.", "reaction_energies_eV (negative is downhill)": [{"reaction": "1/2 H₂(g) → H(surface)", "mean_from_the_starting_surface": {"r²SCAN+rVV10": 0.18, "RPBE": 0.43, "rev-vdW-DF2": 0.29}, "methods_on_its_sign": "they agree", "mean_from_1_to_4_in_the_cell": {"r²SCAN+rVV10": 0.18, "RPBE": 0.41, "rev-vdW-DF2": 0.28}}, {"reaction": "H(g) → H(surface)", "mean_from_the_starting_surface": {"r²SCAN+rVV10": -2.15, "RPBE": -1.86, "rev-vdW-DF2": -2.14}, "methods_on_its_sign": "they agree"}], "taking_off_an_atom": {"about": "The energy to take one atom of the surface into the gas, alone or with ligands from within 5 Å. PET-MAD-S ranked up to 12 unlike atoms that have enough within that reach, mostly with only their own and the nearest others, and DFT relaxed what the easiest of those left behind. That had no further search, so each value is an upper bound on its reaction's energy in this cell. A lone atom was taken from a modified site. Bonds and moves are net changes, since a like atom can drop into the hole. Only these products were tried.", "from_this_surface": [{"leaves_as": "Ag(g)", "its_unpaired_electrons_in_r²SCAN+rVV10": 1, "energy_eV": {"r²SCAN+rVV10": 3.44, "RPBE": 2.09, "rev-vdW-DF2": 3.0}, "methods_on_the_sign": "they agree", "bonds_cut": {"Ag–Ag": 8, "Ag–H": 2}, "atoms_tried": 3, "largest_move_of_the_rest_Å": 0.47}, {"leaves_as": "AgH(g)", "its_unpaired_electrons_in_r²SCAN+rVV10": 0, "energy_eV": {"r²SCAN+rVV10": 3.23, "RPBE": 1.76, "rev-vdW-DF2": 2.68}, "methods_on_the_sign": "they agree", "bonds_cut": {"Ag–Ag": 8, "Ag–H": 4}, "its_ligands": "It had 1 of its 1 ligand already.", "atoms_tried": 4, "largest_move_of_the_rest_Å": 0.46}], "from_the_starting_surface": [{"leaves_as": "Ag(g)", "its_unpaired_electrons_in_r²SCAN+rVV10": 1, "energy_eV": {"r²SCAN+rVV10": 3.69, "RPBE": 2.36, "rev-vdW-DF2": 3.23}, "methods_on_the_sign": "they agree", "bonds_cut": {"Ag–Ag": 8}, "atoms_tried": 1, "largest_move_of_the_rest_Å": 0.04}]}, "the_modified_layer": {"about": "All in r²SCAN+rVV10, as means over each group. For the surface's own atoms, two numbers are the values before and after the modification. Bonds are judged by distance. A back bond joins two of the starting surface's atoms, other than H and terminal groups, and counts as broken once it's 25% longer or another atom has gone into it. ICOHP (more negative for a stronger covalent bond, and not a bond energy) and the bond order ICOBI come from our DFT code's own, still provisional projection, and compare only between bonds of the same elements. Bader's charges are left out where their basins are in doubt. Löwdin's depend on the projection, and show only trends.", "added_atoms": [{"atoms": "4 H, bonded to 4 Ag", "height_over_those_Å": 0.5, "Bader_charge_e": -0.24, "Löwdin_charge_e": -0.38, "H–Ag": {"length_Å": 2.101, "range_Å": [1.91, 2.32], "ICOHP_eV": -0.85, "ICOBI": 0.13}}], "lowest_and_highest_added_atom_over_the_starting_top_Å": [0.54, 0.54], "mean_distance_to_the_nearest_like_added_atom_Å": {"H": 3.73}, "the_surface's_atoms": [{"atoms": "12 Ag, bonded to 1 H of the added atoms", "rise_Å": 0.01, "Bader_charge_e": [-0.02, 0.04], "change_of_Löwdin_charge_e": 0.1, "back_bonds_an_atom": {"before": 8.0, "kept": 8.0}, "kept_back_bonds": {"to": "Ag", "length_Å": [2.87, 2.879], "ICOHP_eV": [-0.65, -0.61], "ICOBI": [0.105, 0.097]}}, {"atoms": "2 Ag, bonded to 2 H of the added atoms", "rise_Å": 0.12, "Bader_charge_e": [-0.02, 0.14], "change_of_Löwdin_charge_e": 0.28, "back_bonds_an_atom": {"before": 8.0, "kept": 8.0}, "kept_back_bonds": {"to": "Ag", "length_Å": [2.87, 2.917], "ICOHP_eV": [-0.65, -0.48], "ICOBI": [0.105, 0.072]}}], "broken_back_bonds_in_the_cell": 0}, "levels_eV": {"work_function_before_and_after": {"r²SCAN+rVV10": [4.28, 4.26], "RPBE": [4.05, 4.05], "rev-vdW-DF2": [4.53, 4.52]}, "its_change": {"r²SCAN+rVV10": -0.01, "RPBE": 0.0, "rev-vdW-DF2": 0.0}}, "other_structures": {"others_that_r²SCAN+rVV10_relaxed_to_within_0.01_to_0.2_eV_a_cell": 7, "some_with_other_sites_or_bonds (which needn't be the next lowest)": [{"r²SCAN+rVV10_energy_above_this_one_eV_a_cell": 0.07, "added_atoms": "2 H bonded to 2 Ag; 2 H bonded to 4 Ag. Broken bonds of the surface's own: 0."}, {"r²SCAN+rVV10_energy_above_this_one_eV_a_cell": 0.26, "added_atoms": "4 H bonded to 3 Ag. Broken bonds of the surface's own: 8. New ones: 4."}]}, "structure": {"about": "Relaxed in r²SCAN+rVV10, in Cartesian Å, and without its 48 deepest atoms.", "cell": [[11.53, 0.0, 0.0], [0.0, 11.53, 0.0], [0.0, 0.0, 28.0]], "added": ["H 8.54 11.39 10.67", "H 0.11 5.63 10.66", "H 2.75 3.00 10.66", "H 5.90 8.76 10.66"], "others": ["Ag 1.44 4.32 10.24", "Ag 7.20 10.09 10.24", "Ag 10.08 10.11 10.14", "Ag 10.10 4.35 10.14", "Ag 7.18 7.22 10.14", "Ag 1.47 1.45 10.14", "Ag 1.42 7.20 10.14", "Ag 7.23 1.43 10.14", "Ag 4.31 4.30 10.14", "Ag 4.33 10.06 10.14", "Ag 4.30 7.18 10.13", "Ag 4.35 1.41 10.13", "Ag 10.06 7.23 10.13", "Ag 10.12 1.47 10.13", "Ag 1.44 10.09 10.11", "Ag 7.21 4.32 10.11", "Ag 11.51 8.67 8.13", "Ag 8.67 2.90 8.13", "Ag 0.02 0.02 8.13", "Ag 8.63 5.79 8.13", "Ag 2.86 8.63 8.13", "Ag 5.79 2.86 8.13", "Ag 5.74 5.74 8.13", "Ag 2.90 11.51 8.13", "Ag 2.88 5.77 8.11", "Ag 5.76 0.00 8.11", "Ag 8.65 8.65 8.11", "Ag 11.53 2.88 8.11", "Ag 8.64 11.53 8.07", "Ag 0.01 5.76 8.07", "Ag 2.88 2.89 8.07", "Ag 5.77 8.65 8.07"]}, "second_search": {"method": "A random sample of series was searched again, twice as hard and from another seed, with the same DFT. The rest of this record is the first search's.", "lowest_structure_in_r²SCAN+rVV10": "The added atoms lie on the surface, and break none of its back bonds.", "mean_energy_of 1/2 H₂(g) → H(surface), eV": {"r²SCAN+rVV10": 0.19, "RPBE": 0.44, "rev-vdW-DF2": 0.29}, "change_of_the_work_function_eV": {"r²SCAN+rVV10": -0.02, "RPBE": -0.01, "rev-vdW-DF2": -0.01}}, "run_times": ["r²SCAN+rVV10 relaxation of the starting surface in our DFT code, with other functionals' single points (80 atoms): 1,541 s on 16 vCPUs (AMD EPYC).", "r²SCAN+rVV10 relaxations of a gas in our DFT code, with other functionals' single points, 4 runs (1 to 2 atoms): 29 to 164 s each on 8 vCPUs (AMD EPYC).", "relaxations with the treatment undone, on the learned potential PET-MAD-S (1.6): 21 s on 32 vCPUs (AMD EPYC 9755).", "r²SCAN+rVV10 relaxations of the surfaces that products leave behind, in our DFT code, with other functionals' single points, 2 runs (79 to 82 atoms): 731 to 4,099 s each on 32 vCPUs (AMD EPYC, Intel Xeon 6975P-C).", "basin hopping on the learned potentials PET-MAD-XS and PET-MAD-S (1.6), 4 runs (84 atoms): 675 to 1,521 s each on 16 vCPUs (AMD EPYC, Intel Xeon).", "r²SCAN+rVV10 relaxations of a coverage's candidates in our DFT code, with other functionals' single points, 2 runs (84 atoms): 8,709 to 10,679 s each on 32 vCPUs (AMD EPYC 9755, Intel Xeon 6975P-C).", "relaxations with a learned potential, and not DFT (84 atoms): 1 s on one shared H100."]}